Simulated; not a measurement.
{"formula": "TaFeCo2", "space_group": "P4/mmm", "property": "relaxed structure and formation energy", "method": {"name": "r²SCAN", "program": "dft", "known_error": "On magnetic metals in our tests, it missed measured formation enthalpies by 0.08 eV per atom and volumes by 2% on average. Its competing phases and elements may have used any of our builds. Put on one zero, their energies agreed within 0.13 meV per atom in nine of ten, but about one magnetic run in fifty ended in another state."}, "notes": ["A learned potential took the relaxation's first steps, and DFT finished it. No distortion of lower symmetry was looked for, except any that an order of spins or orbitals brings, so the crystal may be unstable against one.", "The values with spin–orbit coupling rest on a further run, with no atom moved and the spins started along c. All the others leave it out.", "The hull is built from a list of measured and predicted phases of these elements, in the same method. Most of those were relaxed by a learned potential and then loosely by DFT, which in a few left the potential's cell as it was.", "In our tests the cohesive energies of 22 transition metals missed by 0.4 eV per atom on average, and a compound carries its elements' errors in proportion.", "The states at the Fermi level are averaged over about 0.1 eV.", "The formation energy is relative to bcc Ta, ferromagnetic bcc Fe and ferromagnetic fcc Co (lower in r²SCAN than its usual form).", "Our list of phases has no other structure of this formula, so none was compared.", "r²SCAN puts the magnetic metals Cr, Fe and Co too low in energy beside many of their compounds, so one that has been made can seem unstable, most of all where that element is among its competing phases. In our tests, the formation energies of CoSb, Co₂P, Zr₂Co, HfCo₂, FeGe, FeSi and Cr₃Si lay about 0.1 to 0.2 eV per atom above measured ones, but those of Pt's alloys with Cr or Fe (CrPt₃, FePt, FePt₃ and Fe₃Pt) lay about as far below.", "r²SCAN can give a metal moments that are too large, or that the real one lacks, and can choose the wrong order."], "structure": {"cell": {"a": 3.741, "c": 3.484}, "sites": [["Ta", "1a", 0, 0, 0], ["Fe", "1c", 0.5, 0.5, 0], ["Co", "2e", 0, 0.5, 0.5]], "relaxed_in": "r²SCAN", "before_relaxation": {"source": "a calculated one from the Alexandria database", "space_group": "P4/mmm", "cell": {"a": 3.713, "c": 3.58}, "sites": [["Ta", "1a", 0, 0, 0], ["Fe", "1c", 0.5, 0.5, 0], ["Co", "2e", 0, 0.5, 0.5]]}}, "values": {"formation_energy_eV_per_atom": -0.032, "energy_above_hull_meV_per_atom": 181, "cohesive_energy_eV_per_atom": 5.55, "band_gap_eV": 0.0, "states_at_fermi_level_per_eV_per_atom": 0.62, "unenhanced_sommerfeld_coefficient_mJ_per_K2_per_mol_of_atoms": 1.45, "density_g_per_cm3": 12.08, "volume_Å3_per_atom": 12.19, "magnetic_order": "ferromagnetic", "kind_of_order_is_decided_in_this_method": true, "net_moment_μB_per_formula_unit": 2.85, "formation_energy_with_spin_orbit_eV_per_atom": -0.039, "band_gap_with_spin_orbit_eV": 0.0, "states_at_fermi_level_with_spin_orbit_per_eV_per_atom": 0.62, "dimensions_of_bonding": 3, "is_polar": false, "nearest_neighbours_Å": {"Fe–Co": 2.56, "Ta–Co": 2.56}, "neighbours": {"Ta": "8 Co at 2.56 Å and 4 Fe at 2.65 Å [cuboctahedron]", "Fe": "8 Co at 2.56 Å and 4 Ta at 2.65 Å [cuboctahedron]", "Co": "4 Ta at 2.56 Å, 4 Fe at 2.56 Å and 4 Co at 2.65 Å [cuboctahedron]"}, "shortest_distances_of_other_pairs_Å": {"Ta–Ta": 3.48, "Fe–Fe": 3.48}, "lowest_mixture_of_other_formulas": [{"formula": "FeCo", "space_group": "Pm-3m", "share_of_atoms": 0.5, "formation_energy_eV_per_atom": -0.219, "structure_is_from": "the Materials Project"}, {"formula": "TaCo", "space_group": "Pm-3m", "share_of_atoms": 0.5, "formation_energy_eV_per_atom": -0.207, "structure_is_from": "the Materials Project"}], "energy_above_that_mixture_meV_per_atom": 181}, "run_times": {"relaxation_and_ground_state": ["The learned potential PET-OMat, first guess at the structure, which DFT may not use (4 atoms): 13 s on 4 vCPUs (AMD EPYC).", "r²SCAN single point, 3 runs (4 atoms, spin-polarised): from 9 s (180 k-points) to 20 s (768 k-points, light settings) on 4 vCPUs (AMD EPYC), summing to 44 s.", "r²SCAN relaxation (4 atoms, 700 k-points, spin-polarised, 6 steps): 12 s on 4 vCPUs (AMD EPYC).", "r²SCAN relaxation, 8 runs (spin-polarised): from 13 s (8 atoms, 384 k-points, 7 steps) to 40 s (16 atoms, 240 k-points, 6 steps) on 16 vCPUs (AMD EPYC), summing to 3.1 min.", "r²SCAN single point, 15 runs: from 6 s (4 atoms, 896 k-points, light settings) to 49 s (8 atoms, 486 k-points, spin-polarised, light settings) on 4 vCPUs (AMD EPYC), summing to 4.5 min.", "r²SCAN single point, 6 runs (spin-polarised): from 7 s (8 atoms, 8×8×8 k-mesh, light settings) to 34 s (16 atoms, 500 k-points) on 16 vCPUs (AMD EPYC), summing to 97 s.", "r²SCAN single point with band energies (4 atoms, 4,312 k-points, bands at 382 k-points, spin-polarised): 11 s on 16 vCPUs (AMD EPYC).", "r²SCAN single point with density of states (4 atoms, 2,662 k-points, spin-polarised): 17 s on 4 vCPUs (AMD EPYC).", "r²SCAN+SOC single point with density of states (4 atoms, 2,662 k-points): 21 s on 16 vCPUs (AMD EPYC).", "Together these used 1.8 vCPU-hours."]}}